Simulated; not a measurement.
{"formula": "Ba2CaB2S6", "space_group": "C2/m", "property": "phonon spectrum", "method": {"name": "harmonic phonons by finite displacements in r²SCAN", "program": "The DFT code for the forces and phonopy 4.13 for the interpolation, with our own scripts for the force constants and sums", "known_error": "In our tests of r²SCAN on insulators without moments, the highest optical frequency at Γ, without any longitudinal shift, was typically 1.3% from the measured one (91 crystals) and the entropy at 298 K 1.2% (62), with nine in ten within about 6 and 4%, but one soft polar mode was 30% too low."}, "notes": ["The force constants are from frozen waves at 6 distinct wavevectors, on a superlattice that is at least 13 Å across.", "The LO–TO splitting is from Born charges and ε∞ found by perturbation theory with r²SCAN.", "The optical frequencies at Γ are without the shift of the longitudinal modes.", "The sums over the modes are given whether or not the crystal survives to each temperature, and leave out anharmonicity and thermal expansion.", "An instability between the calculated wavevectors could be missed, as could a weak one to a uniform strain.", "The Debye temperature is that of a Debye spectrum with the same mean frequency, and can lie far from the usual one, which rests on the sound waves.", "The dispersion's lines are in the reciprocal axes of the conventional cell, and run from Γ up to the wave that doubles the primitive cell. A point with * is interpolated, which is least sure for the lowest branches, and can make a real mode imaginary. At ζ = 0 the longitudinal modes have their shift for that direction.", "Wavevectors q are in the reciprocal axes of the conventional cell.", "The remaining notes are on the crystal's structure and ground state.", "The gap in r²SCAN is typically 20 to 30% too narrow, by our tests."], "structure": {"cell": {"a": 11.569, "b": 6.582, "c": 8.014, "beta": 119.38}, "sites": [["Ba", "4i", 0.2086, 0, 0.7064], ["Ca", "2a", 0, 0, 0], ["B", "4i", 0.4525, 0, 0.2498], ["S", "4i", 0.2747, 0, 0.1555], ["S", "8j", 0.0442, 0.2624, 0.2982]], "relaxed_in": "r²SCAN", "starting_structure": "a calculated one from the Open Quantum Materials Database"}, "values": {"has_imaginary_modes": false, "highest_frequency_cm-1": 888, "optical_frequencies_at_gamma_cm-1": [53, 72, 75, 76, 89, 91, 97, 102, 107, 121, 127, 130, 142, 164, 175, 177, 212, 226, 250, 262, 278, 299, 439, 450, 474, 475, 817, 826, 838, 839], "highest_longitudinal_frequency_at_gamma_cm-1": 888, "frequencies_at_zone_boundary_cm-1": {"q = (1/2, 1/2, 0)": [35, 60, 64, 67, 69, 82, 93, 101, 107, 111, 123, 124, 127, 128, 137, 142, 163, 182, 196, 212, 242, 266, 272, 282, 289, 437, 450, 466, 470, 820, 820, 830, 872], "q = (0, 0, 1/2)": [37, 37, 39, 54, 65, 71, 74, 90, 93, 96, 109, 117, 118, 119, 136, 139, 174, 177, 181, 212, 252, 253, 256, 282, 298, 440, 450, 474, 476, 819, 823, 842, 846], "q = (1, 0, 1/2)": [50, 52, 59, 66, 86, 86, 89, 95, 103, 109, 120, 122, 125, 131, 136, 147, 164, 172, 181, 218, 245, 251, 252, 295, 304, 444, 454, 470, 472, 807, 821, 847, 873], "q = (1, 0, 0)": [53, 53, 56, 59, 74, 79, 92, 102, 103, 111, 116, 125, 129, 130, 138, 138, 161, 179, 190, 223, 227, 248, 257, 295, 306, 442, 454, 470, 471, 808, 820, 861, 865], "q = (1/2, 1/2, 1/2)": [55, 55, 62, 62, 72, 88, 95, 100, 103, 111, 115, 121, 130, 135, 139, 156, 162, 179, 195, 200, 239, 264, 278, 280, 292, 439, 449, 467, 468, 818, 828, 838, 850]}, "dispersion_cm-1": {"(ζ, 0, 0)": {"ζ = 0": [0, 0, 0, 53, 72, 75, 76, 89, 91, 101, 102, 118, 121, 127, 130, 142, 164, 177, 212, 215, 235, 250, 262, 278, 300, 439, 450, 474, 475, 817, 826, 838, 887], "ζ = 1/2*": [32, 39, 58, 65, 75, 79, 80, 92, 98, 102, 107, 108, 125, 130, 134, 156, 162, 181, 195, 217, 222, 249, 261, 296, 300, 440, 452, 472, 475, 811, 825, 846, 878], "ζ = 1": [53, 53, 56, 59, 74, 79, 92, 102, 103, 111, 116, 125, 129, 130, 138, 138, 161, 179, 190, 223, 227, 248, 257, 295, 306, 442, 454, 470, 471, 808, 820, 861, 865]}, "(0, ζ, 0)": {"ζ = 0": [0, 0, 0, 53, 72, 75, 89, 89, 95, 97, 102, 107, 121, 127, 142, 154, 164, 175, 177, 226, 234, 250, 268, 278, 299, 439, 450, 474, 475, 817, 838, 839, 870], "ζ = 1/2*": [40, 56, 62, 72, 75, 82, 89, 99, 106, 115, 121, 126, 126, 135, 138, 140, 163, 180, 196, 207, 240, 267, 271, 286, 287, 438, 450, 466, 468, 821, 826, 837, 860], "ζ = 1": [53, 53, 56, 59, 74, 79, 92, 102, 103, 111, 116, 125, 129, 130, 138, 138, 161, 179, 190, 223, 227, 248, 257, 295, 306, 442, 454, 470, 471, 808, 820, 861, 865]}, "(0, 0, ζ)": {"ζ = 0": [0, 0, 0, 53, 72, 75, 76, 89, 91, 102, 106, 116, 121, 130, 140, 142, 164, 177, 177, 212, 250, 255, 262, 278, 301, 439, 450, 474, 475, 817, 826, 838, 848], "ζ = 1/4*": [18, 26, 43, 49, 67, 71, 73, 89, 95, 102, 102, 111, 125, 126, 138, 141, 169, 175, 181, 212, 251, 254, 260, 280, 300, 439, 450, 474, 476, 818, 825, 840, 847], "ζ = 1/2": [37, 37, 39, 54, 65, 71, 74, 90, 93, 96, 109, 117, 118, 119, 136, 139, 174, 177, 181, 212, 252, 253, 256, 282, 298, 440, 450, 474, 476, 819, 823, 842, 846]}}, "density_of_states": {"bin_width_cm-1": 50, "percent_of_modes": [4, 20, 23, 10, 6, 11, 1, 0, 4, 8, 0, 0, 0, 0, 0, 0, 9, 3]}, "mean_frequency_cm-1": 267, "mean_frequency_by_element_cm-1": {"Ba": 74, "Ca": 182, "B": 624, "S": 226}, "debye_temperature_of_the_mean_frequency_K": 512, "widest_gap_cm-1": 331, "branch_groups": [{"branches": 25, "range_cm-1": [0, 306], "kinetic_energy_percent": {"S": 61, "Ba": 24, "Ca": 12}}, {"branches": 2, "range_cm-1": [437, 454], "kinetic_energy_percent": {"B": 87, "S": 13}}, {"branches": 2, "range_cm-1": [465, 476], "kinetic_energy_percent": {"S": 98}}, {"branches": 4, "range_cm-1": [807, 888], "kinetic_energy_percent": {"B": 84, "S": 16}}], "zero_point_energy_meV_per_atom": 49.6, "vibrational_free_energy_meV_per_atom": {"50 K": 49, "100 K": 45, "200 K": 27, "298 K": 0, "600 K": -121, "1000 K": -340}, "vibrational_entropy_J_per_K_mol_atoms": {"50 K": 4.1, "100 K": 11.2, "200 K": 22.4, "298 K": 30.3, "600 K": 46.0, "1000 K": 58.3}, "isochoric_heat_capacity_J_per_K_mol_atoms": {"50 K": 7.3, "100 K": 13.4, "200 K": 18.6, "298 K": 20.9, "600 K": 23.6, "1000 K": 24.4}, "isochoric_specific_heat_at_298_K_J_per_g_K": 0.435, "mean_on_site_force_constant_N_per_m": {"Ba": 52, "Ca": 90, "B": 290, "S": 149}, "rms_displacement_along_one_axis_at_298_K_Å": {"Ba": 0.121, "Ca": 0.113, "B": 0.103, "S": 0.124}, "rms_displacement_along_one_axis_at_0_K_Å": {"Ba": 0.044, "Ca": 0.054, "B": 0.061, "S": 0.059}, "rms_displacement_by_axis_at_298_K_Å": {"Ba": {"a": 0.103, "b": 0.126, "c": 0.129}, "Ca": {"a": 0.104, "b": 0.114, "c": 0.117}, "B": {"a": 0.096, "b": 0.101, "c": 0.11}, "S": {"a": 0.111, "b": 0.116, "c": 0.143}}}, "ground_state": {"method": "r²SCAN", "program": "dft", "energy_above_hull_meV_per_atom": 31, "magnetic_order": "none"}, "notes_on_the_results": {"notes": ["The zone's boundary is listed only where a wave doubles the cell. The softest mode there has 57% of its kinetic energy on Ba and 34% on S, and moves the atoms mostly along c. S moves furthest."]}, "run_times": {"this_property": ["r²SCAN single point, 23 runs (11 atoms, 4×4×4 k-mesh): 11 to 21 s each on 4 vCPUs (AMD EPYC), summing to 7.0 min.", "r²SCAN single point, 69 runs (22 atoms, 32 k-points): 9 to 21 s each on 16 vCPUs, summing to 12 min.", "r²SCAN DFPT permittivity and Born charges with their ground state (11 atoms, 60 k-points, further k-points of its own for the field's response): 12 s on 16 vCPUs (AMD EPYC).", "phonopy, phonon spectrum and thermal properties from given force constants (11 atoms): 5 s on 4 vCPUs (AMD EPYC).", "phonopy, phonon density of states from given force constants (11 atoms): 3 s on 4 vCPUs (AMD EPYC).", "phonopy, phonon dispersion from given force constants (11 atoms): 2 s on 4 vCPUs (AMD EPYC).", "Together these used 3.8 vCPU-hours."]}}